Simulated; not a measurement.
{"formula": "HgB4O6F2", "space_group": "P-1", "property": "refractive index and optical absorption", "method": {"name": "r²SCAN by independent particles, moved to HSE06's gap, without excitons, local fields, phonons or spin–orbit coupling", "program": "dft", "known_error": "In our tests on 54 crystals with direct gaps over 1.2 eV, it missed the refractive index measured below the gap by 3% on average, while Abbe numbers were about a quarter too high, and absorption near the edge was often only half the measured."}, "notes": ["Local fields would lower the index and the absorption most for light polarised perpendicular to its layers. In our tests on four layered semiconductors, that index less the one within the layers was 0.2 to 0.6 too high, so a large birefringence may be half the real one, and a small one many times too small or of the wrong sign. If p, d or f levels of Hg form a band edge, spin–orbit coupling mixes them, which can brighten a weak or forbidden transition, though not one that parity forbids, and can shrink the spread between polarisations.", "Coordinates of k are in the reciprocal axes of the conventional cell.", "The remaining notes are on the crystal's structure and ground state.", "The gap in r²SCAN is typically 20 to 30% too narrow, by our tests."], "caution": "The crystal's structure or ground state is in some doubt; see the notes after the results.", "values": {"refractive_index_at_long_wavelengths": 1.61, "electronic_permittivity": 2.59, "refractive_index_at_589_nm": 1.63, "refractive_index_at_589_nm_by_polarisation": {"nearly perpendicular to the ab plane": 1.54, "at 56° from b": 1.63, "at 29° from a": 1.71}, "birefringence_at_long_wavelengths": 0.156, "birefringence_at_589_nm": 0.17, "abbe_number": 51, "onset_of_direct_absorption_at_1_per_μm_eV": 5.16, "onset_above_band_gap_eV": 0.2, "onset_of_direct_absorption_at_10_per_μm_eV": 5.77, "direct_absorption_at_589_nm_per_μm": 0, "efficiency_of_an_ideal_solar_cell_0.5_μm_thick_by_direct_absorption_percent": 0.0}, "structure": {"cell": {"a": 5.995, "b": 6.402, "c": 9.527, "alpha": 106.33, "beta": 97.66, "gamma": 116.88}, "sites": [["Hg", "2i", 0.1202, 0.4554, 0.2606], ["B", "2i", 0.0493, 0.2191, 0.8445], ["B", "2i", 0.2808, 0.0308, 0.7139], ["B", "2i", 0.3034, 0.3909, 0.6587], ["B", "2i", 0.4336, 0.1369, 0.2575], ["O", "2i", 0.1283, 0.0332, 0.8061], ["O", "2i", 0.1245, 0.3809, 0.7519], ["O", "2i", 0.2285, 0.8995, 0.1835], ["O", "2i", 0.3265, 0.8324, 0.6851], ["O", "2i", 0.3789, 0.2042, 0.6501], ["O", "2i", 0.4383, 0.3613, 0.2764], ["F", "2i", 0.1785, 0.3841, 1.001], ["F", "2i", 0.1771, 0.3508, 0.51]], "relaxed_in": "r²SCAN", "starting_structure": "a guess, made by putting other elements into another crystal's structure, and relaxing or resizing it with learned potentials"}, "ground_state": {"method": "r²SCAN", "program": "dft", "energy_above_hull_meV_per_atom": 0, "magnetic_order": "none"}, "notes_on_the_results": {"notes": ["Every transition is moved up by 1.30 eV, which makes the least direct gap 5.13 eV, as in HSE06. The band gap in HSE06 is 4.95 eV, and without phonons nothing is absorbed between the two.", "The transition across r²SCAN's least direct gap, at a point near k = (0.05, 0.01, 0), is weak: its Kane energy 2|p|²/m is 0.24 eV, as a mean over polarisations. That is summed over the 2 transitions within about 0.03 eV of the lowest. The first transition at that point whose mean Kane energy is 1 eV or more lies 0.81 eV higher.", "Some polarisation reaches 1 per μm at 5.13 eV, and at 5.34 eV all of them do, a spread of 0.21 eV. The first polarisation lies at 25° from b and the last at 34° from c, 70° apart.", "Up to 12 eV, the mean ε₂, smoothed by 0.1 eV, has peaks of 1.4 at 7.4 eV and 2.6 at 11.5 eV.", "The onsets share the error of HSE06's gap. In our tests on crystals other than halides to which it gave 4 to 6 eV, HSE06 missed 14 measured band gaps by 0.4 eV on average, nearly always too narrow, and 28 edges of absorption by as much, either way.", "The remaining notes are on the crystal's structure and ground state.", "The crystal's relaxation moved far from the starting structure."]}, "run_times": {"this_property": ["HSE06 single point with band energies (26 atoms, 18 k-points, bands at 8 k-points): 33 s on 16 vCPUs (Intel Xeon).", "r²SCAN single point with independent-particle optics (26 atoms, 75 k-points, 151 bands, k·p interpolation between the k-points): 52 s on 16 vCPUs (Intel Xeon).", "r²SCAN single point with independent-particle optics (26 atoms, 75 k-points, 1 k-point for the optics, 42 empty bands): 15 s on 16 vCPUs (Intel Xeon).", "Together these used 27 vCPU-minutes."]}}